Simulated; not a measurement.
{"formula": "BiNiO4", "space_group": "I4_1md", "property": "relaxed structure and formation energy", "method": {"name": "r²SCAN+U (U = 2.4 eV on Ni)", "program": "dft", "known_error": "On oxides and halides with a U in our tests, it missed measured formation enthalpies by 0.03 eV per atom and volumes by 1% on average. Its competing phases and elements may have used any of our builds. Put on one zero, their energies agreed within 0.13 meV per atom in nine of ten, but about one magnetic run in fifty ended in another state."}, "notes": ["A learned potential took the relaxation's first steps, and DFT finished it. No distortion of lower symmetry was looked for, except any that an order of spins or orbitals brings, so the crystal may be unstable against one.", "The values with spin–orbit coupling rest on a further run, with no atom moved and the spins started along c. All the others leave it out. In our tests on four compounds of Pb, formation energies lay 0.12 eV per atom below measured enthalpies on average without the coupling, and 0.03 below with it.", "The hull is built from a list of measured and predicted phases of these elements, in the same method. Most of those were relaxed by a learned potential and then loosely by DFT, which in a few left the potential's cell as it was.", "The energies of the metals with a U, and of O₂, F₂ and Cl₂, each have a shift that is fitted to measured formation enthalpies.", "A label such as O1 counts that element's sites, in the structure's order.", "The formation energy is relative to rhombohedral Bi, Ni's fitted energy and O₂'s fitted energy.", "Our list of phases has no other structure of this formula, so none was compared.", "In our tests on oxides, the gap in r²SCAN with a U missed measured ones by 0.5 eV on average, and was about as often too wide as too narrow.", "r²SCAN+U can choose the wrong magnetic order, or give one to a crystal that really has none."], "caution": "Some of these results are doubtful; see the notes after them.", "values": {"formation_energy_eV_per_atom": -0.919, "energy_above_hull_meV_per_atom": 97, "band_gap_eV": 0.3, "gap_is_direct": true, "least_direct_gap_eV": 0.3, "density_g_per_cm3": 7.82, "volume_Å3_per_atom": 11.74, "magnetic_order": "ferromagnetic", "kind_of_order_is_decided_in_this_method": true, "net_moment_μB_per_formula_unit": 1.0, "formation_energy_with_spin_orbit_eV_per_atom": -0.841, "band_gap_with_spin_orbit_eV": 0.33, "dimensions_of_bonding": 3, "is_polar": true, "nearest_neighbours_Å": {"Ni–O": 1.9, "Bi–O": 2.08}, "neighbours": {"Bi": "6 O (2 at 2.08, 2 at 2.09 and 2 at 2.12 Å) [BiO₆ octahedron, angles 74 to 105°]", "Ni": "6 O (2 at 1.90, 2 at 1.93 and 2 at 2.10 Å) [NiO₆ octahedron, uneven bonds, angles 82 to 97°]", "O1": "2 Ni at 1.90 and 2.10 Å and 1 Bi at 2.08 Å", "O2": "1 Ni at 1.93 Å and 2 Bi at 2.09 and 2.12 Å"}, "shortest_distances_of_other_pairs_Å": {"Bi–Ni": 3.04, "Bi–Bi": 3.71, "Ni–Ni": 3.71}, "lowest_mixture_of_other_formulas": [{"formula": "BiO2", "space_group": "C2/c", "share_of_atoms": 0.5, "formation_energy_eV_per_atom": -1.199, "structure_is_from": "the Materials Project"}, {"formula": "Ni7O8", "space_group": "Fm-3m", "share_of_atoms": 0.357, "formation_energy_eV_per_atom": -1.166, "structure_is_from": "our own calculations"}, {"formula": "O2", "share_of_atoms": 0.143}], "energy_above_that_mixture_meV_per_atom": 97}, "structure": {"cell": {"a": 6.758, "c": 6.168}, "sites": [["Bi", "4a", 0, 0, 0], ["Ni", "4a", 0, 0, 0.4934], ["O", "8b", 0, 0.3098, 0.5158], ["O", "8b", 0, 0.3132, 0.9797]], "relaxed_in": "r²SCAN+U (U = 2.4 eV on Ni)", "before_relaxation": {"source": "a calculated one from the Alexandria database", "space_group": "I4_1md", "cell": {"a": 6.881, "c": 6.28}, "sites": [["Bi", "4a", 0, 0, 0], ["Ni", "4a", 0, 0, 0.4934], ["O", "8b", 0, 0.3102, 0.5162], ["O", "8b", 0, 0.3135, 0.9793]]}}, "notes_on_the_results": {"notes": ["Through its 6 O, Bi shares edges with 2 Ni, and corners with 4 Bi (Bi–O–Bi 124°) and 4 Ni. Through its 6 O, Ni shares edges with 2 Bi, and corners with 4 Bi and 4 Ni (Ni–O–Ni 136°).", "Occupations of the d shells' natural orbitals, out of 1 for each spin, with U = 2.4 eV on Ni: Ni, majority 1.00 × 2, 0.99, 0.94, 0.73 and minority 1.00 × 2, 0.98, 0.29, 0.19.", "The electrons with a U may settle in several states, and this is the lowest that a search found in this cell.", "The band gap is direct, at Γ. Both edges of the gap belong to the majority spin.", "Spin–orbit coupling changes the gap by at most a third, and on average narrows the direct gaps by under a third of the least one, so the bands are taken not to be inverted by it."]}, "run_times": {"relaxation_and_ground_state": ["The learned potential PET-OMat, first guess at the structure, which DFT may not use (12 atoms): 10 s on 4 vCPUs (AMD EPYC).", "r²SCAN+U single point, 14 runs: from 6 s (12 atoms, 5×5×5 k-mesh, light settings) to 1.8 min (24 atoms, 128 k-points, spin-polarised) on 4 vCPUs, summing to 5.1 min.", "r²SCAN+U single point, 3 runs (24 atoms, spin-polarised, light settings): from 10 s (48 k-points) to 15 s (64 k-points) on 16 vCPUs (AMD EPYC), summing to 37 s.", "r²SCAN+U search for the lowest filling of the orbitals, 3 runs (12 atoms, 3×3×3 k-mesh, spin-polarised, light settings): 14 to 24 s each on 4 vCPUs, summing to 59 s.", "r²SCAN+U relaxation (12 atoms, 5×5×5 k-mesh, spin-polarised, 6 steps): 22 s on 4 vCPUs (Intel Xeon Platinum 8488C).", "r²SCAN+U relaxation, 2 runs (24 atoms, spin-polarised): 5 s (75 k-points, 5 steps) and 5 s (72 k-points, 6 steps) on one H100 GPU.", "r²SCAN+U single point with band energies (12 atoms, 256 k-points, bands at 84 k-points, spin-polarised): 18 s on 16 vCPUs (AMD EPYC).", "r²SCAN+U single point with band energies, 2 runs (12 atoms, spin-polarised): 14 s (256 k-points, bands at 3 k-points) and 16 s (5×5×5 k-mesh, bands at 9 k-points) on 4 vCPUs.", "r²SCAN+U+SOC single point with band energies, 2 runs (12 atoms, 5×5×5 k-mesh): 50 s (bands at 9 k-points) and 1.7 min (with a search for the band edges over many further k-points) on 16 vCPUs.", "Together these used 83 vCPU-minutes and 10 s of an H100."]}}